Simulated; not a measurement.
{"formula": "ZrGeTe3Se", "space_group": "Cmc2_1", "property": "relaxed structure and formation energy", "method": {"name": "r²SCAN+rVV10", "program": "dft", "known_error": "On layered crystals in our tests, it missed measured formation enthalpies by 0.08 eV per atom and volumes by 1.9% on average. Its competing phases and elements may have used one too. Put on one zero, their energies agreed within 0.13 meV per atom in nine of ten, but about one magnetic run in fifty ended in another state."}, "notes": ["A learned potential took the relaxation's first steps, and DFT finished it. No distortion of lower symmetry was looked for, except any that an order of spins or orbitals brings, so the crystal may be unstable against one.", "The values with spin–orbit coupling rest on a further run, with no atom moved. All the others leave it out.", "The hull is built from a list of measured and predicted phases of these elements, in the same method. Most of those were relaxed by a learned potential and then loosely by DFT, which in a few left the potential's cell as it was.", "In our tests the cohesive energies of 22 transition metals missed by 0.4 eV per atom on average, and a compound carries its elements' errors in proportion.", "A label such as Te1 counts that element's sites, in the structure's order.", "Our list of phases has no other structure of this formula, so none was compared.", "Without spin–orbit coupling, a narrow gap in r²SCAN+rVV10 of a compound of Sb, Te, Hg or Tl can be too wide as well as too narrow."], "caution": "Some of these results are doubtful; see the notes after them.", "values": {"formation_energy_eV_per_atom": -0.699, "energy_above_hull_meV_per_atom": 6, "cohesive_energy_eV_per_atom": 4.07, "band_gap_eV": 0.61, "gap_is_direct": false, "least_direct_gap_eV": 0.74, "density_g_per_cm3": 5.94, "volume_Å3_per_atom": 29.17, "magnetic_order": "none", "formation_energy_with_spin_orbit_eV_per_atom": -0.694, "band_gap_with_spin_orbit_eV": 0.55, "least_direct_gap_with_spin_orbit_eV": 0.68, "dimensions_of_bonding": 2, "is_polar": true, "nearest_neighbours_Å": {"Ge–Se": 2.48, "Ge–Te": 2.66, "Te–Te": 2.73, "Zr–Se": 2.78}, "neighbours": {"Zr": "2 Se at 2.78 Å, 1 Ge at 2.85 Å and 5 Te (2 at 2.97, 2 at 3.00 and 1 at 3.06 Å)", "Ge": "1 Se at 2.48 Å, 4 Te (2 at 2.66 and 2 at 3.43 Å) and 1 Zr at 2.85 Å [2 more Se at 3.48 Å]", "Te1": "2 Ge at 2.66 Å (96° apart) and 1 Zr at 3.06 Å", "Te2": "1 Te at 2.73 Å, 2 Zr at 3.00 Å and 2 Ge at 3.43 Å", "Te3": "1 Te at 2.73 Å and 2 Zr at 2.97 Å", "Se": "1 Ge at 2.48 Å and 2 Zr at 2.78 Å"}, "shortest_distances_of_other_pairs_Å": {"Zr–Zr": 3.95, "Ge–Ge": 3.95}, "lowest_mixture_of_other_formulas": [{"formula": "ZrGeTe4", "space_group": "Cmc2_1", "share_of_atoms": 0.5, "formation_energy_eV_per_atom": -0.602, "structure_is_from": "the Materials Project"}, {"formula": "ZrSe2", "space_group": "P-3m1", "share_of_atoms": 0.25, "formation_energy_eV_per_atom": -1.57, "structure_is_from": "the Materials Project"}, {"formula": "GeTe", "space_group": "R-3m", "share_of_atoms": 0.167, "formation_energy_eV_per_atom": -0.069, "structure_is_from": "Alexandria"}, {"formula": "Te", "share_of_atoms": 0.083}], "energy_above_that_mixture_meV_per_atom": 6}, "structure": {"cell": {"a": 3.949, "b": 16.82, "c": 10.538}, "sites": [["Zr", "4a", 0, 0.1559, 0], ["Ge", "4a", 0, 0.275, 0.1925], ["Te", "4a", 0, 0.1196, 0.7156], ["Te", "4a", 0, 0.3918, 0.7002], ["Te", "4a", 0, 0.4756, 0.4779], ["Se", "4a", 0, 0.2392, 0.4211]], "relaxed_in": "r²SCAN+rVV10", "before_relaxation": {"source": "a calculated one from the Open Quantum Materials Database", "space_group": "Cmc2_1", "cell": {"a": 3.98, "b": 17.352, "c": 10.602}, "sites": [["Zr", "4a", 0, 0.1555, 0], ["Ge", "4a", 0, 0.2722, 0.1936], ["Te", "4a", 0, 0.1236, 0.7151], ["Te", "4a", 0, 0.3921, 0.6989], ["Te", "4a", 0, 0.4721, 0.4741], ["Se", "4a", 0, 0.2415, 0.4258]]}}, "notes_on_the_results": {"notes": ["With a gap as narrow as this crystal's, r²SCAN+rVV10 can put the wrong valley lowest, as it does in Ge.", "Through its 5 Te and 2 Se, Zr shares faces with 2 Zr, edges with 3 Ge, and corners with 2 Ge. Through its 4 Te and 1 Se, Ge shares edges with 3 Zr and 2 Ge, and corners with 2 Zr.", "The strongest bonds, judged by their lengths, form layers, and the shortest contact between those is Te–Te at 3.68 Å.", "The formation energy is relative to ω-Zr (lower in r²SCAN+rVV10 than its usual form), diamond Ge, trigonal Te and trigonal Se.", "No moments survive from a start with parallel spins.", "The band gap is indirect, from the zone-boundary point k = (0, 1, 0) to the zone-boundary point k = (0, 0, 0.5). The least direct gap lies at the zone-boundary point k = (0, 1, 0). Here k is in the reciprocal axes of the conventional cell."]}, "run_times": {"relaxation_and_ground_state": ["The learned potential PET-MAD, first guess at the structure, which DFT may not use (12 atoms): 15 s on 4 vCPUs (Intel Xeon).", "r²SCAN+rVV10 single point, 2 runs (12 atoms): 26 s (40 k-points) and 36 s (48 k-points, spin-polarised) on 4 vCPUs (AMD EPYC).", "r²SCAN+rVV10 single point (12 atoms, 160 k-points): 18 s on 16 vCPUs (AMD EPYC).", "r²SCAN+rVV10 relaxation, 2 runs (12 atoms): 13 s (120 k-points, 2 steps) and 40 s (81 k-points, 11 steps) on 16 vCPUs (AMD EPYC).", "r²SCAN+rVV10 single point with band energies (12 atoms, 81 k-points, bands at 100 k-points): 35 s on 16 vCPUs (AMD EPYC).", "r²SCAN+rVV10 single point with band energies (12 atoms, 81 k-points, bands at 8 k-points): 30 s on 4 vCPUs (AMD EPYC).", "r²SCAN+rVV10+SOC single point with band energies (12 atoms, 40 k-points, bands at 10 k-points): 37 s on 16 vCPUs (AMD EPYC).", "Together these used 45 vCPU-minutes."]}}